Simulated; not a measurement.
{"formula": "Mg5Au4In", "space_group": "P4/mmm", "property": "optical response and colour of a metal", "method": {"name": "r²SCAN", "program": "dft", "known_error": "In our tests on 21 metals, its reflectance near 633 nm missed the measured one by 4 percentage points in the median, but by 19 to 28 in copper, TiN and AuAl₂, and in an earlier test by 38 in VN."}, "notes": ["The spectrum is that of independent particles, without local fields or spin–orbit coupling. The free electrons' damping isn't calculated, but taken as 0.1 eV. The transitions between bands are smeared by 0.1 eV, and their lifetimes, which would smooth peaks and dips, are left out.", "A reflectance is a flat surface's at normal incidence, and the colour is that of its mirror reflection in daylight. They and ε are means over polarisations. The film is free-standing and has that mean ε, and the sunlight is AM1.5G. The sphere is far smaller than the wavelength, and a value for a range is a mean over photon energy.", "r²SCAN puts the filled d bands of Au too high, so any transitions from them begin too low, in a true metal by some tenths of an eV.", "The lowest plasmon is taken as the first energy at which ε₁ rises through zero with an ε₂ under 2, or under 5 if that zero is sharp. The strongest peak of energy loss can lie far higher. Over 8 eV ε₁ often grazes zero, so the plasmon can be many eV wide, and another zero could have counted. Its energy hasn't been tested against measurement."], "structure": {"cell": {"a": 3.276, "c": 17.295}, "sites": [["Mg", "1a", 0, 0, 0], ["Mg", "2g", 0, 0, 0.1882], ["Mg", "2g", 0, 0, 0.3747], ["Au", "2h", 0.5, 0.5, 0.0941], ["Au", "2h", 0.5, 0.5, 0.2834], ["In", "1d", 0.5, 0.5, 0.5]], "relaxed_in": "r²SCAN", "starting_structure": "a calculated one from the Alexandria database"}, "values": {"unscreened_plasma_energy_of_free_electrons_eV": 7.97, "least_unscreened_plasma_energy_over_polarisations_eV": 6.97, "polarisation_of_plasmon_and_onset": "across c", "lowest_plasmon_eV": 8.6, "interband_onset_eV": null, "reflectance_percent": {"450 nm": 85, "550 nm": 87, "633 nm": 89, "650 nm": 89}, "permittivity_at_633_nm": {"ε1": -29, "ε2": 10}, "interband_ε2": {"0.5 eV": 77, "0.75 eV": 70, "1 eV": 45, "1.25 eV": 38, "1.5 eV": 26, "2 eV": 8.6, "3 eV": 3.4, "5 eV": 2.6}, "plasmonic_quality_−ε1/ε2_at_633_nm": 2.9, "colour_CIELAB": {"L*": 95, "a*": 1, "b*": 2, "C*": 2}, "sunlight_absorbed_by_an_opaque_piece_percent": 13, "daylight_through_a_10_nm_film_percent": 26, "width_of_hyperbolic_range_eV": 0.0, "absorption_of_a_small_sphere_in_water_um2_per_um3": {"400 to 700 nm": 8.1, "700 to 1350 nm": 1.4}, "mean_interband_ε2_from_800_to_2500_nm": 48}, "ground_state": {"method": "r²SCAN", "program": "dft", "energy_above_hull_meV_per_atom": 20, "magnetic_order": "none"}, "notes_on_the_results": {"notes": ["The free electrons' plasma energy is 7.97 eV (8.4 across c and 7.0 along c). The plasmon is given for light polarised across c, where the crystal conducts best. With the transitions between bands, the lowest plasmon lies at 8.60 eV, where that polarisation's ε₁ rises through zero and ε₂, with the free electrons' part, is 1.6.", "Up to 8 eV, the mean ε₂ of the transitions between bands has a local peak of 2.9 at 5.2 eV. For light polarised across c, the ε₂ of the transitions between bands is already over 1 at 0.3 eV, the lowest energy that is looked at, so no onset is given. A clear window, in which it stays under 1 just above the plasmon, is looked for only where the plasmon lies under 5 eV.", "Between 0.5 and 5 eV, a small sphere of it in water absorbs with its most prominent peak at 4.44 eV, where its cross-section for each volume is 266 μm² per μm³ and ε is −3.5 + 1.7i for the polarisation that absorbs most. The sphere's plasmon needs ε₁ near −3.5 and a small ε₂."]}, "run_times": {"this_property": ["r²SCAN single point with independent-particle optics (10 atoms, 507 k-points, 128 bands, k·p interpolation between the k-points): 88 s on 4 vCPUs (AMD EPYC)."]}}